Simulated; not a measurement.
{"formula": "ScMnB4", "space_group": "P6/mmm", "property": "orbital make-up of the electronic states", "method": {"name": "r²SCAN, with Löwdin's projections of the states", "program": "our DFT code", "known_error": "In our tests on 61 crystals, our DFT code and VASP agreed within 0.05 eV on a centre and 1 point on a share nine times in ten, but another choice of orbitals often changes a share by 10 to 60% of itself, and typically moves a centre by 0.1 eV, or by 0.3 for an early metal's d and 0.7 for a metal's p."}, "notes": ["Our DFT code projects the states on free atoms' orbitals, made orthogonal by Löwdin's method, and our own script averages over energy, so counts and shares are approximate.", "A shell's centre is the mean energy of the middle 80% of its filled states, over all its element's atoms, and its marks are the means around their 10% and 90% points. Its count includes its share of the bonds, so a formally empty shell has one too.", "Energies are from the Fermi level, and states are counted down to −12 eV, or −17 for Sc 3d and B 2p. A shell may have gaps between its marks, so its centre is a mean and needn't be a level. Weight in a distant band can pull a mark far out, and the centre too.", "Densities of states are of both spins, and are converged to about 5%, except beside narrow peaks and in dips. Those at the Fermi level are averaged over about 0.1 eV, so beside a steep edge they take in its tail.", "The rest of the states lies in shells that aren't named, such as most elements' outer s, or in no orbital, as between the atoms. Most metals' empty p shells aren't projected on, so their neighbours' counts and shares take in part of that weight.", "The d shell of Sc is wide enough to take in part of the neighbours' states, so its weight in the filled states and at the Fermi level can be too high.", "The remaining notes are on the crystal's structure and ground state.", "r²SCAN can give a metal moments that are too large, or that the real one lacks, and can choose the wrong order."], "structure": {"cell": {"a": 3.061, "c": 6.512}, "sites": [["Sc", "1a", 0, 0, 0], ["Mn", "1b", 0, 0, 0.5], ["B", "4h", "1/3", "2/3", 0.2701]], "relaxed_in": "r²SCAN", "starting_structure": "a calculated one from the Open Quantum Materials Database"}, "values": {"filled_shells": {"Sc 3d": {"electrons_per_atom": 1.9, "centre_eV": -2.86, "lower_mark_eV": -8.5, "upper_mark_eV": -0.5}, "Mn 3d": {"electrons_per_atom": 5.6, "centre_eV": -2.93, "lower_mark_eV": -6.1, "upper_mark_eV": -0.9}, "B 2p": {"electrons_per_atom": 2.6, "centre_eV": -4.78, "lower_mark_eV": -9.6, "upper_mark_eV": -1.6}}, "states_at_the_fermi_level_per_eV_per_atom": 0.27, "mean_states_per_eV_per_atom_in_ranges_from_the_fermi_level": {"−1.5 to 0 eV": 0.31, "−0.3 to 0 eV": 0.27, "0 to 0.3 eV": 0.26, "0 to 1.5 eV": 0.2}, "shares_at_the_fermi_level_percent": {"Mn 3d": 39, "B 2p": 36, "Sc 3d": 22, "the rest": 3}, "states_at_the_fermi_level_per_eV_per_atom_of_its_element": {"Sc 3d": 0.36, "Mn 3d": 0.65, "B 2p": 0.15}}, "ground_state": {"method": "r²SCAN", "program": "our DFT code", "energy_above_hull_meV_per_atom": 72, "magnetic_order": "ferromagnetic"}, "notes_on_the_results": {"notes": ["Within 1.5 eV of the Fermi level the density of states, per eV and atom and averaged over about 0.1 eV, is highest (0.37) at the lower end of that range. Within 1.5 eV of the Fermi level it is lowest (0.16) at +0.60 eV.", "The remaining notes are on the crystal's structure and ground state.", "The crystal lies 72 meV per atom above another structure of this formula, one built by analogy with a form of ScFeB₄, in space group Pbam."]}, "run_times": {"this_property": ["Our DFT code, r²SCAN single point with density of states (6 atoms, 1,014 k-points, 6,250-point k-mesh for the density of states, spin-polarised): 11 s on 16 vCPUs (Intel Xeon)."]}}